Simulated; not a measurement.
{"formula": "Tl2Ca2O5", "space_group": "Cmc2_1", "property": "refractive index and optical absorption", "method": {"name": "r²SCAN by independent particles, moved to HSE06's gap, without excitons, local fields, phonons or spin–orbit coupling", "program": "dft", "known_error": "In our tests on 54 crystals with direct gaps over 1.2 eV, it missed the refractive index measured below the gap by 3% on average, while Abbe numbers were about a quarter too high, and absorption near the edge was often only half the measured."}, "notes": ["If p, d or f levels of Tl form a band edge, spin–orbit coupling mixes them, which can brighten a weak or forbidden transition, though not one that parity forbids.", "The onsets share the error of HSE06's gap. In our tests on 150 semiconductors to which it gave 1 to 4 eV, HSE06 missed the measured gap by 0.3 eV on average, and was up to about 1 eV too narrow in ionic ones.", "The remaining notes are on the crystal's structure and ground state.", "The gap in r²SCAN is typically 20 to 30% too narrow, by our tests."], "structure": {"cell": {"a": 3.365, "b": 11.243, "c": 13.436}, "sites": [["Tl", "4a", 0, 0.0117, 0], ["Tl", "4a", 0, 0.2613, 0.3827], ["Ca", "4a", 0, 0.284, 0.1085], ["Ca", "4a", 0, 0.4701, 0.757], ["O", "4a", 0, 0.0709, 0.6417], ["O", "4a", 0, 0.0905, 0.8539], ["O", "4a", 0, 0.171, 0.2466], ["O", "4a", 0, 0.338, 0.5341], ["O", "4a", 0, 0.3753, 0.9414]], "relaxed_in": "r²SCAN", "starting_structure": "a calculated one from the Materials Project"}, "values": {"refractive_index_at_long_wavelengths": 2.19, "electronic_permittivity": 4.78, "refractive_index_at_589_nm": 2.31, "refractive_index_at_589_nm_by_polarisation": {"along a": 2.25, "along b": 2.3, "along c": 2.39}, "birefringence_at_long_wavelengths": 0.116, "birefringence_at_589_nm": 0.138, "abbe_number": null, "onset_of_direct_absorption_at_1_per_μm_eV": 2.73, "onset_above_band_gap_eV": 0.66, "onset_of_direct_absorption_at_10_per_μm_eV": 3.23, "direct_absorption_at_589_nm_per_μm": 0, "efficiency_of_an_ideal_solar_cell_0.5_μm_thick_by_direct_absorption_percent": 6.8}, "ground_state": {"method": "r²SCAN", "program": "dft", "energy_above_hull_meV_per_atom": 0, "magnetic_order": "none"}, "notes_on_the_results": {"notes": ["Every transition is moved up by 0.79 eV, which makes the least direct gap 2.32 eV, as in HSE06. The band gap in HSE06 is 2.08 eV, and without phonons nothing is absorbed between the two.", "The transition across r²SCAN's least direct gap, at Γ, is weak: its Kane energy 2|p|²/m is 0.05 eV, as a mean over polarisations (0.00 along a, 0.15 along b and 0.00 along c). The first transition at that point whose mean Kane energy is 1 eV or more lies 0.44 eV higher.", "Direct absorption that is under 1 per μm, but can still matter in a thick piece, begins at the least direct gap of 2.32 eV.", "The polarisations' onsets lie close together: their spread, from where one reaches 1 per μm to where all do, is 0.06 eV.", "Up to 9 eV, the mean ε₂, smoothed by 0.1 eV, has peaks of 4.2 at 6.0 eV and 4.8 at 7.4 eV.", "The mean index rises by 0.1412 from 656 to 486 nm, for an Abbe number of 9.3, which doesn't count, since the crystal absorbs at or near those wavelengths.", "Sunlight (AM1.5G) offers 13.0 mA/cm² above the band gap of 2.08 eV, of which a film 500 nm thick on a mirror, with no reflection at its front, absorbs 4.2 by direct transitions. With only the radiative loss of a perfect absorber with that gap, a film's efficiency would be 6.8%."]}, "run_times": {"this_property": ["HSE06 single point with band energies (18 atoms, 54 k-points, bands at 5 k-points): 42 s on 16 vCPUs (Intel Xeon).", "r²SCAN single point with independent-particle optics (18 atoms, 80 k-points, 40-point k-mesh for the optics, 151 bands, k·p interpolation between the k-points): 48 s on 4 vCPUs (AMD EPYC).", "r²SCAN single point with independent-particle optics (18 atoms, 80 k-points, 1 k-point for the optics, 46 empty bands): 21 s on 4 vCPUs (AMD EPYC).", "Together these used 16 vCPU-minutes."]}}